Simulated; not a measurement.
{"formula": "KCe2CuSe4", "space_group": "Cmcm", "property": "electric field gradients and quadrupole couplings", "method": {"name": "r²SCAN+rVV10", "program": "dft", "known_error": "In our tests on 74 crystals, none a known magnet or with a U, 83 quadrupole couplings lay typically 10% from the measured ones, but small ones can be far off, and in four salts with nearly degenerate d orbitals Fe's Mössbauer splittings were mostly 1.6 to 3 times too large."}, "notes": ["The gradients are for atoms at rest. Vzz is the tensor's principal value of largest size. A coupling is the size of eQVzz/h, for the isotope's tabulated quadrupole moment Q (Stone, IAEA, INDC(NDS)-0833, 2021). A site's number counts its element's sites in the structure's order.", "Spin–orbit coupling is left out, which can move the gradients at and beside Ce. In our tests it moved some heavy elements' by next to nothing, and Bi's in Bi₂Se₃ by over half.", "The gradients are those of the magnetic state, whose order, uneven filling of the orbitals or slight distortion can give a site a gradient or an asymmetry that the structure's symmetry forbids. Where it makes a site's atoms differ, the largest is given. An NQR line leaves out the hyperfine field of that order, which would split it.", "The remaining notes are on the crystal's structure and ground state.", "r²SCAN leaves the 4f electron of trivalent Ce at the Fermi level, which can make an insulator a metal. A partly filled 4f shell has several states in r²SCAN, and a calculation can end in one that is up to 0.1 eV per atom above the lowest.", "Beside the open 4f shell of trivalent Ce, Eu or Yb, the gap in r²SCAN+rVV10 usually opens at the 4f levels, and was 4 to 8 times too narrow in our tests on five oxides.", "r²SCAN+rVV10 can choose the wrong magnetic order, or give one to a crystal that really has none."], "caution": "Some of these results are doubtful; see the notes after them.", "values": {"sites": {"K": {"Vzz_1e21_V_per_m2": 0.58, "asymmetry": 0.15, "isotope": "39K", "quadrupole_coupling_size_MHz": 0.852, "highest_NQR_line_MHz": 0.428}, "Ce": {"Vzz_1e21_V_per_m2": null}, "Cu": {"Vzz_1e21_V_per_m2": 1.81, "asymmetry": 0.98, "isotope": "63Cu", "quadrupole_coupling_size_MHz": 9.61, "highest_NQR_line_MHz": 5.52}, "Se1": {"Vzz_1e21_V_per_m2": 1.31, "asymmetry": 0.51}, "Se2": {"Vzz_1e21_V_per_m2": 12.6, "asymmetry": 0.68}, "Se3": {"Vzz_1e21_V_per_m2": 8.13, "asymmetry": 0.29}}}, "structure": {"cell": {"a": 4.23, "b": 14.393, "c": 14.537}, "sites": [["K", "4c", 0, 0.1079, 0.25], ["Ce", "8f", 0, 0.3649, 0.0625], ["Cu", "4c", 0, 0.8401, 0.25], ["Se", "4a", 0, 0, 0], ["Se", "4c", 0, 0.4331, 0.25], ["Se", "8f", 0, 0.2658, 0.6177]], "relaxed_in": "r²SCAN+rVV10", "starting_structure": "a calculated one from the Alexandria database"}, "ground_state": {"method": "r²SCAN+rVV10", "program": "dft", "energy_above_hull_meV_per_atom": 0, "magnetic_order": "antiferromagnetic"}, "notes_on_the_results": {"notes": ["In 10²¹ V/m², Vzz comes out as +1.0 (asymmetry 0.06) at Ce. That isn't given as a value, since the f shell may be partly filled, and this calculation can't be relied on for which of its orbitals are filled.", "By Löwdin's projections, Cu's d orbitals hold 9.80 electrons, and dxy + dx²−y² − (dxz + dyz)/2 − dz² is +0.04, with z along the axis of Vzz. These counts move charge from anions to cations, so they compare only between sites with like neighbours, and to about 0.03 electron. A positive imbalance makes Vzz more positive, but uneven p orbitals, which aren't counted, often outweigh it.", "Where the asymmetry is near 1, Vzz's sign and axis say little."]}, "run_times": {"this_property": ["r²SCAN+rVV10 single point with electric field gradients (16 atoms, 96 k-points, spin-polarised): 4.5 min on 16 vCPUs (Intel Xeon).", "r²SCAN+rVV10 single point (16 atoms, 96 k-points, spin-polarised): 6.9 min on 16 vCPUs (Intel Xeon).", "Together these used 3.0 vCPU-hours."]}}